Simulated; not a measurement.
{"formula": "V6C5", "space_group": "P3_112", "property": "lattice thermal conductivity", "of": {"temperature_K": 300}, "method": {"name": "the phonons' Boltzmann equation with three-phonon, four-phonon and isotope scattering but none by electrons, and wave-like tunnelling between branches, on forces from r²SCAN", "program": "The DFT code, phono3py 4.13 and FourPhonon 1.3, with our own scripts for the force constants", "known_error": "In our test on six metals, against the lattice's part in published calculations that have the electrons' scattering, three came within 15% and three were about 2 to 4 times too high, and four carbides and nitrides that we checked for their high values were 4 to 9 times too high."}, "notes": ["The conductivity is a mean over directions, for the perfect lattice as it is at 0 K, whether or not that survives to this temperature.", "The force constants were fitted to the forces in 48 randomly displaced supercells, without the long-range forces of Born charges, which need a gap.", "In r²SCAN the crystal has no gap, or one of under 0.1 eV. Heat that electrons carry, which is most of a good metal's, is left out, and so is their scattering of phonons. In our test, InAs, InSb and black phosphorus, whose calculated gaps are under 0.1 eV, came within 13% of their measured conductivities. Cu, TiC and θ-TaN came within 15% of the lattice's part in published calculations that have that scattering, but W was 4 times as high. Al was about 2 to 3.5 times as high as published even without it. TiN, HfN, TaC and NbC, which were checked for their high values, were 4 to 9 times as high as published lattice parts.", "The strongest bonds set the cubic forces' share, which says little of a loosely held atom.", "The carriers' medians are weighted by the heat that each mode carries, and that of the free path needn't be the product of the other two. These medians follow whichever modes still carry the heat, so more scattering can raise them.", "Branches are counted from the lowest at each wavevector.", "The phonons' mesh has 147 wavevectors, and a listed mode's share of the heat is that of all its equivalent wavevectors together. The modes nearest Γ also stand for the longer waves that the mesh misses, so their shares, and those of the lowest frequencies, depend on the mesh.", "Tunnelling between branches is in the conductivity, and is left out of the shares of the heat and of the medians.", "The grains' walls are taken to scatter every phonon. The values by axis within one grain have the bulk crystal's tunnelling.", "An element's sites are numbered in the order in which the structure lists them.", "The heat capacity and the diffusivity too are the vibrations' alone.", "The supercells' electrons are smeared by 0.2 eV, which weakens any anomaly that comes from the Fermi surface.", "Wavevectors q are in the reciprocal axes of the conventional cell."], "caution": "Some of these results are doubtful; see the notes after them.", "structure": {"cell": {"a": 5.083, "c": 14.3}, "sites": [["V", "6c", 0.1357, 0.2475, 0.4094], ["V", "6c", 0.1109, 0.5844, 0.2509], ["V", "6c", 0.4719, 0.2223, 0.2518], ["C", "3a", 0.1078, 0.8922, "1/3"], ["C", "3a", 0.4439, 0.5561, "1/3"], ["C", "3a", 0.7798, 0.2202, "1/3"], ["C", "3b", 0.4461, 0.5539, "5/6"], ["C", "3b", 0.7798, 0.2202, "5/6"]], "relaxed_in": "r²SCAN", "starting_structure": "a measured one from the Crystallography Open Database"}, "values": {"conductivity_W_per_m_K": 48, "conductivity_by_axis_W_per_m_K": {"a": 50, "b": 50, "c": 43}, "isotopically_pure_conductivity_W_per_m_K": 48, "conductivity_in_100_nm_grains_W_per_m_K": 19, "conductivity_by_axis_within_one_100_nm_grain_W_per_m_K": {"a": 20, "b": 20, "c": 18}, "frequency_below_which_heat_is_carried_in_100_nm_grains_cm-1": {"50%": 163, "90%": 224}, "percent_of_heat_by_the_lowest_three_branches_in_100_nm_grains": 47, "lattice_thermal_diffusivity_mm2_per_s": 17, "isochoric_heat_capacity_MJ_per_m3_K": 2.89, "heat_carriers": {"median_free_path_nm": 140, "median_speed_km_per_s": 5.0, "median_lifetime_ps": 34, "percent_of_heat_capacity_that_carries_half_the_heat": 1.6}, "frequency_below_which_heat_is_carried_cm-1": {"50%": 130, "90%": 196}, "percent_of_heat_by_frequency_cm-1": {"0 to 75": 23, "75 to 100": 7, "100 to 125": 16, "125 to 150": 9, "150 to 175": 21, "175 to 200": 15, "200 to 225": 4, "over 225": 4}, "percent_of_heat_by_branch": {"1": 26, "2": 12, "3": 22, "4": 8, "5": 11, "6": 7, "7 to 99": 13}, "modes_that_carry_the_most_heat": [{"branch": 1, "at": "q = (1/7, 0, 0)", "equivalent_wavevectors": 6, "frequency_cm-1": 58, "speed_km_per_s": 5.3, "lifetime_ps": 110, "percent_of_heat": 6.8}, {"branch": 3, "at": "q = (1/7, 0, 0)", "equivalent_wavevectors": 6, "frequency_cm-1": 97, "speed_km_per_s": 8.4, "lifetime_ps": 41, "percent_of_heat": 6.5}, {"branch": 1, "at": "q = (1/7, 0, 1/3)", "equivalent_wavevectors": 12, "frequency_cm-1": 73, "speed_km_per_s": 5.4, "lifetime_ps": 51, "percent_of_heat": 5.3}, {"branch": 3, "at": "q = (0, 0, 1/3)", "equivalent_wavevectors": 2, "frequency_cm-1": 72, "speed_km_per_s": 9.1, "lifetime_ps": 96, "percent_of_heat": 4.5}, {"branch": 5, "at": "q = (1/7, 0, 1/3)", "equivalent_wavevectors": 12, "frequency_cm-1": 120, "speed_km_per_s": 8.1, "lifetime_ps": 18, "percent_of_heat": 4.1}, {"branch": 2, "at": "q = (1/7, 0, 1/3)", "equivalent_wavevectors": 12, "frequency_cm-1": 74, "speed_km_per_s": 5.5, "lifetime_ps": 34, "percent_of_heat": 3.7}, {"branch": 3, "at": "q = (1/7, 0, 1/3)", "equivalent_wavevectors": 12, "frequency_cm-1": 102, "speed_km_per_s": 5.1, "lifetime_ps": 47, "percent_of_heat": 3.0}, {"branch": 5, "at": "q = (1/7, 1/7, 1/3)", "equivalent_wavevectors": 6, "frequency_cm-1": 168, "speed_km_per_s": 6.4, "lifetime_ps": 43, "percent_of_heat": 2.4}], "heat_capacity_weighted_anharmonic_linewidth_percent_of_frequency": 0.31, "cubic_forces_at_classical_thermal_displacements_percent_of_harmonic": 11, "four_phonon_percent_of_heat_carrying_phonons_scattering": 2, "tunnelling_percent_of_conductivity": 2}, "ground_state": {"method": "r²SCAN", "program": "dft", "energy_above_hull_meV_per_atom": 0, "magnetic_order": "none"}, "notes_on_the_results": {"notes": ["Its phonons live so long that scattering by electrons, which is left out, may well dominate. So the conductivity may be several times too high, and fall too fast with temperature.", "The conductivity would be 2% higher without four-phonon scattering, and 2% higher in the relaxation-time approximation.", "Our own correction for the longest sound waves, which phono3py's mesh samples poorly, gives 14% of the conductivity.", "Tunnelling isn't calculated again for the mean values without four-phonon scattering, with one isotope of each element and in grains, but is held at 0.91 W/(m K).", "By the fitted force constants, the lowest optical mode at Γ is 127 cm⁻¹, moving the atoms mostly perpendicular to c, with 87% of its kinetic energy on V (31% on V3 and 29% on V2) and 13% on C; and the lowest mode of the waves that double the cell, at A, is 67 cm⁻¹, moving the atoms mostly perpendicular to c, with 84% of its kinetic energy on V (30% on V1 and 29% on V3) and 16% on C.", "A separate calculation of its harmonic spectrum, by frozen waves, found no imaginary mode at its own wavevectors.", "The remaining notes are on the crystal's structure and ground state.", "Learned potentials relaxed some other structures of this formula and put them higher, and DFT didn't calculate them, so one may still be lower."]}, "run_times": {"this_property": ["Drawing of randomly displaced supercells: 3 s on 4 vCPUs (AMD EPYC).", "r²SCAN single point, 52 runs: from 51 s (99 atoms, 18 k-points) to 6.6 min (165 atoms, 36 k-points) on 16 vCPUs (AMD EPYC), summing to 2.0 h.", "phono3py and FourPhonon, phonon Boltzmann transport with three-phonon scattering and randomly sampled four-phonon processes, after a fit of force constants to given forces (33 atoms, 147 three-phonon q-points): 8.5 min on 16 vCPUs (Intel Xeon).", "Together these used 35 vCPU-hours."]}}